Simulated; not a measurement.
{"formula": "Ba2MnThSe5", "space_group": "Cmc2_1", "property": "altermagnetism and spin splitting", "method": {"name": "r²SCAN+rVV10", "program": "dft", "known_error": "Its classing of a given order agreed with a second analysis for all 137 antiferromagnets in our tests, so it is as sure as the calculated order and structure."}, "notes": ["The values leave out spin–orbit coupling.", "The remaining notes are on the crystal's structure and ground state.", "Without a U, the gap in r²SCAN+rVV10 of a compound with moments on an open d shell can be several times too narrow.", "r²SCAN+rVV10 can choose the wrong magnetic order, or give one to a crystal that really has none."], "structure": {"cell": {"a": 4.38, "b": 18.58, "c": 13.274}, "sites": [["Ba", "4a", 0, 0.1095, 0], ["Ba", "4a", 0, 0.1217, 0.362], ["Mn", "4a", 0, 0.448, 0.2501], ["Th", "4a", 0, 0.2028, 0.6663], ["Se", "4a", 0, 0.0458, 0.6533], ["Se", "4a", 0, 0.2924, 0.021], ["Se", "4a", 0, 0.3113, 0.3152], ["Se", "4a", 0, 0.3551, 0.6793], ["Se", "4a", 0, 0.4968, 0.9175]], "relaxed_in": "r²SCAN+rVV10", "starting_structure": "a calculated one from the Alexandria database"}, "values": {"is_altermagnet": false, "largest_spin_moment_within_a_sphere_μB": 4.17, "best_other_order_less_best_altermagnet_meV_per_magnetic_atom": -26}, "ground_state": {"method": "r²SCAN+rVV10", "program": "dft", "energy_above_hull_meV_per_atom": 26, "magnetic_order": "antiferromagnetic"}, "notes_on_the_results": {"notes": ["In the calculated order, spins are opposed in all of the Mn–Mn pairs at 4.38 Å. The real crystal's pattern can be another.", "It isn't an altermagnet, since a translation takes one spin's atoms to the other's, which makes the two spins' bands the same at every k-point. Of the orders that were searched, the best altermagnet lies 26 meV per Mn higher. That compares the best order of each sort on the structure and k-points of the search's rougher runs, and so leaves out what each gains by relaxing."]}}